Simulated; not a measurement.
{"material": "amorphous La₅₀Ta₁₉Hf₁₇Bi₁₄ oxide", "nominal_atomic_percent": {"Bi": 5.05, "Hf": 6.13, "La": 18.02, "O": 63.96, "Ta": 6.85}, "how_its_cells_were_made": "The learned potential PET-MAD-S 1.6 cooled 6 melts of about 100 atoms (starting temperature 3600 to 4300 K) at 79 to 95 K/ps, with its pressure corrected to DFT's, to 45% of their starting temperature, and then to 300 K in a few ps. VASP, in r²SCAN+rVV10 without spin, then relaxed each glass's atoms and volume at 0 K. Springs kept the hot anions from pairing. So fast a quench leaves more disorder than a real glass has, and the composition may really crystallise or unmix.", "cells": 6, "density": {"method": "The volume that VASP's r²SCAN+rVV10 gave after the learned potential's quench.", "known_error": "It was 4% from the measured density (root mean square) in 45 oxide glasses and dense films.", "g_per_cm3": 7.53}, "thermal_conductivity": {"method": "Calculated by the harmonic theory of Allen and Feldman, in r²SCAN+rVV10 without spin, by our plane-wave PAW DFT code. That relaxed each cell's atoms again at its volume, to 0.003 eV/Å, and found its force constants by perturbation theory, at 500 eV and Γ. They were interpolated to 4×4×4 wavevectors, with the long-ranged forces of the Born charges. A mode's diffusivity sums its couplings to the others by the heat flux, and we gave that sum's delta function a Gaussian's standard deviation of 0.89 to 0.92 meV, which is four spacings of the lower half of the modes. The modes have Bose–Einstein statistics, and the structure is frozen at every temperature. Anharmonicity, the long free paths of sound waves, any electrons' heat and a film's interfaces are left out.", "known_error": "It usually reads low, and it failed its check on films. For about 55 bulk oxide glasses at room temperature, it gave a median 0.8 of the measured value, and 0.65 to 1.1 for eight in ten. About a quarter of those were measured as diffusivities, which we multiplied by our own heat capacities. For 19 oxide and nitride films the median was 0.8 too, but that range was 0.5 to 1.6, and it predicted the changes between one laboratory's films no better than assuming none. In–Zn and In–Ga–Zn oxides read 0.45 to 0.75, and no oxide of Hf or Zr could be checked. Other temperatures are nearly unchecked, and the cold values can be much lower still, as Si₃N₄'s was at 100 K.", "numerical_tests": "In tests on three to fourteen oxide cells each, other k-points, a higher cutoff or HSE06 moved the value at 300 K by under 2%. Twice the atoms moved Al₂O₃'s by 2%, and SiO₂'s by −1 ± 8%. VASP's force constants, with our own sum, agreed within 3% in two cells.", "cautions": ["Some of these results are doubtful; see the notes after them."], "at_300_k_w_per_m_k": 0.686, "its_standard_error_over_the_cells": 0.005, "by_cell_at_300_k_w_per_m_k": {"1": 0.678, "2": 0.674, "3": 0.707, "4": 0.691, "5": 0.681, "6": 0.686}, "thermal_diffusivity_at_300_k_mm2_per_s": 0.312, "by_temperature_w_per_m_k": {"100 K": 0.375, "150 K": 0.498, "200 K": 0.585, "250 K": 0.645, "300 K": 0.686, "400 K": 0.736, "500 K": 0.763, "600 K": 0.779}, "notes_on_the_results": {"cautions": ["In cells 3 and 6, the Bragg reflections are near or over our limit for a glass, so there may be some crystalline order.", "In cell 1, some interpolated modes away from Γ are imaginary, and are left out."]}}, "minimum_thermal_conductivity": {"method": "Cahill and Pohl's formula, for comparison, with the speeds of sound from Voigt's averages of VASP's r²SCAN+rVV10 elastic constants. For those a learned potential proposed how the ions follow a strain.", "known_error": "For about 75 oxides and nitrides, the value at 300 K was a median 1.0 times the measured one, and 0.7 to 1.6 for eight in ten. Such cells' Young's moduli average about a fifth under the measured ones, so the speeds are probably a tenth low.", "longitudinal_and_transverse_speeds_km_per_s": [4.05, 2.03], "at_300_k_w_per_m_k": 0.69, "at_high_temperature_w_per_m_k": 0.73}, "thermodynamics": {"method": "Our harmonic sums over the same r²SCAN+rVV10 modes of our DFT code, at constant volume.", "known_error": "They weren't checked against measurements. They leave out anharmonicity, expansion, the glass transition and the configurational entropy.", "heat_capacity_j_per_g_k": {"100 K": 0.144, "150 K": 0.201, "200 K": 0.242, "250 K": 0.271, "300 K": 0.292, "400 K": 0.317, "500 K": 0.331, "600 K": 0.34}, "vibrational_entropy_at_300_k_j_per_k_and_mole_of_atoms": 24.5, "zero_point_energy_mev_per_atom": 57.2}, "vibrations": {"method": "Our sums over the same harmonic r²SCAN+rVV10 modes and Allen–Feldman diffusivities of our DFT code, with the cells pooled. A participation ratio is 1 where all atoms share a mode's energy equally.", "known_error": "They weren't checked against measurements. In four cells of various glasses, VASP's wavenumbers agreed within about 5 cm⁻¹ (root mean square). So small a cell describes the lowest band poorly, and overstates a localised mode's participation ratio.", "columns": ["per cent of the modes", "their mean diffusivity in mm²/s", "per cent of the conductivity at 300 K", "their mean participation ratio at Γ", "per cent of the infrared intensity at Γ, by the Born charges of every cell"], "by_wavenumber_per_cm": {"0 to 50": [3.9, 0.581, 9.0, 0.2, 0.4], "50 to 100": [12.0, 0.391, 18.4, 0.26, 1.7], "100 to 150": [11.8, 0.336, 15.2, 0.3, 3.7], "150 to 200": [10.3, 0.267, 10.2, 0.36, 6.8], "200 to 250": [8.5, 0.223, 6.8, 0.37, 8.6], "250 to 300": [7.8, 0.27, 7.2, 0.33, 18.3], "300 to 350": [7.8, 0.296, 7.6, 0.32, 15.5], "350 to 400": [7.0, 0.305, 6.5, 0.32, 10.0], "400 to 450": [6.0, 0.302, 5.1, 0.28, 7.1], "450 to 500": [5.4, 0.295, 4.2, 0.25, 6.8], "500 to 550": [5.0, 0.283, 3.4, 0.24, 6.7], "550 to 600": [4.6, 0.27, 2.7, 0.22, 5.5], "600 to 650": [3.2, 0.312, 2.0, 0.19, 4.3], "650 to 700": [2.5, 0.266, 1.2, 0.18, 2.1], "700 to 750": [1.8, 0.132, 0.4, 0.09, 1.6], "750 to 800": [1.5, 0.023, 0.0, 0.07, 0.6], "800 to 850": [0.8, 0.016, 0.0, 0.06, 0.3], "900 to 950": [0.1, 0.006, 0.0, 0.01, 0.1]}}, "dielectric_response": {"method": "Perturbation theory in r²SCAN+rVV10 by our DFT code, on a shifted 2×2×2 mesh, with the ions' part from the harmonic modes at Γ. One soft mode can dominate that part in a cell, so these are medians over every cell.", "known_error": "These weren't themselves checked against measurements. In 356 oxide cells both constants were a median 2% above those of a method in VASP, whose static constant erred by about 25% against measured oxides. That one was 1.6 to 1.8 times too high for five of nine films with much La or Zr, and only 0.4 to 0.6 of the four highest measured constants, those of Nb₂O₅, SrTa₂O₆, LaLuO₃ and a bismuth borate.", "electronic_dielectric_constant": 4.42, "static_dielectric_constant": 25.4, "mean_born_charges_e": {"Bi": 3.81, "Hf": 4.78, "La": 4.25, "O": -2.56, "Ta": 5.68}}, "run_times": ["r²SCAN+rVV10 relaxation, perturbation theory with a field and Allen–Feldman sums in our DFT code, 6 runs (100 to 102 atoms): 791 to 919 s each on 16 vCPUs (AMD EPYC)."]}